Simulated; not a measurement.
{"formula": "Zr2Ni9In", "space_group": "P4/mmm", "property": "magnetic moments under pressure", "method": {"name": "r²SCAN, from cells of slightly less and more volume with the shape and atoms relaxed, at 0 K", "program": "dft", "known_error": "In our tests of r²SCAN on three strongly magnetic metals, the net moment's fall with pressure was within 12% of the measured one in two of them, but three times too small in YFe₂, and in 29 crystals whose d ln m/d ln V was 1 or more, another meta-GGA found no magnetic order in half, and typically differed by a factor of two in the rest."}, "caution": "The crystal's structure or ground state is in some doubt; see the notes after the results.", "values": {"log_moment_slope_with_log_volume": 2.87, "hydrostatic_bulk_modulus_GPa": 182}, "structure": {"cell": {"a": 3.713, "c": 11.081}, "sites": [["Zr", "2g", 0, 0, 0.3308], ["Ni", "1c", 0.5, 0.5, 0], ["Ni", "2e", 0, 0.5, 0.5], ["Ni", "2h", 0.5, 0.5, 0.3325], ["Ni", "4i", 0, 0.5, 0.1664], ["In", "1a", 0, 0, 0]], "relaxed_in": "r²SCAN", "starting_structure": "a calculated one from the Alexandria database"}, "ground_state": {"method": "r²SCAN", "program": "dft", "energy_above_hull_meV_per_atom": 42, "magnetic_order": "ferromagnetic", "kind_of_order_is_decided_in_this_method": false}, "notes_on_the_results": {"notes": ["With 2% less and more volume (steps of 0.02 in ln V), and the shape and atoms relaxed, in the same magnetic order, the pressure changes by +3.81 and −3.48 GPa, which is a bulk modulus of 182 GPa. Each 1% of volume changes a by 0.33% and c by 0.34%.", "The integral of the spin density's size, which is 0.06 μB per atom, changes by −5.84% when squeezed and by +5.64% when stretched, so d ln m/d ln V is 2.87. The net moment changes by −0.015 and +0.014 μB per formula unit.", "The remaining notes are on the crystal's structure and ground state.", "The magnetic order is undecided, since the lowest states are too close to rank with confidence. DFT often gives a metal weak moments that the real one lacks, so this one's may not be real."]}, "run_times": {"this_property": ["r²SCAN relaxation in a fixed cell, 7 runs (12 atoms, 588 k-points, spin-polarised): from 26 s (1 step) to 46 s (3 steps) on 16 vCPUs (Intel Xeon), summing to 4.0 min."]}}